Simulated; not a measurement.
{"formula": "Na2BeSiO4", "space_group": "P2_1/c", "property": "refractive index and optical absorption", "method": {"name": "r²SCAN by independent particles, moved to HSE06's gap, without excitons, local fields, phonons or spin–orbit coupling", "program": "dft", "known_error": "In our tests on 54 crystals with direct gaps over 1.2 eV, it missed the refractive index measured below the gap by 3% on average, while Abbe numbers were about a quarter too high, and absorption near the edge was often only half the measured."}, "notes": ["The onsets share the error of HSE06's gap. In our tests on 19 crystals other than halides to which it gave over 6 eV, HSE06 missed the measured gap, mostly an edge of absorption, by 0.65 eV on average, and was usually too narrow.", "The remaining notes are on the crystal's structure and ground state.", "The gap in r²SCAN is typically 20 to 30% too narrow, by our tests."], "structure": {"cell": {"a": 7.023, "b": 4.938, "c": 9.896, "beta": 90.03}, "sites": [["Na", "4e", 0.0015, 0.2097, 0.1102], ["Na", "4e", 0.2642, 0.6837, 0.1397], ["Be", "4e", 0.499, 0.6582, 0.412], ["Si", "4e", 0.278, 0.156, 0.3419], ["O", "4e", 0.0605, 0.2354, 0.3756], ["O", "4e", 0.3143, 0.6635, 0.8787], ["O", "4e", 0.3174, 0.207, 0.1807], ["O", "4e", 0.4385, 0.168, 0.9254]], "relaxed_in": "r²SCAN", "starting_structure": "a calculated one from the Materials Project"}, "values": {"refractive_index_at_long_wavelengths": 1.56, "electronic_permittivity": 2.43, "refractive_index_at_589_nm": 1.57, "birefringence_at_long_wavelengths": 0.006, "birefringence_at_589_nm": 0.006, "abbe_number": 73, "onset_of_direct_absorption_at_1_per_μm_eV": 6.96, "onset_above_band_gap_eV": 0.44, "onset_of_direct_absorption_at_10_per_μm_eV": 7.79, "direct_absorption_at_589_nm_per_μm": 0, "efficiency_of_an_ideal_solar_cell_0.5_μm_thick_by_direct_absorption_percent": 0.0}, "ground_state": {"method": "r²SCAN", "program": "dft", "energy_above_hull_meV_per_atom": 0, "magnetic_order": "none"}, "notes_on_the_results": {"notes": ["Every transition is moved up by 1.07 eV, which makes the least direct gap 6.66 eV, as in HSE06. The band gap in HSE06 is 6.53 eV, and without phonons nothing is absorbed between the two.", "The transition across r²SCAN's least direct gap, at Γ, is weak: its Kane energy 2|p|²/m is 0.26 eV, as a mean over polarisations. The first transition at that point whose mean Kane energy is 1 eV or more lies 0.72 eV higher.", "Direct absorption that is under 1 per μm, but can still matter in a thick piece, begins at the least direct gap of 6.66 eV.", "Some polarisation reaches 1 per μm at 6.90 eV, and at 7.51 eV all of them do, a spread of 0.61 eV. The first polarisation lies at 10° from c and the last at 16° from a, 84° apart.", "Up to 14 eV, the mean ε₂, smoothed, has peaks of 2.5 at 10.9 eV and 2.6 at 12.1 eV."]}, "run_times": {"this_property": ["HSE06 single point with band energies (32 atoms, 18 k-points, bands at 6 k-points): 26 s on 16 vCPUs (Intel Xeon).", "r²SCAN single point with independent-particle optics (32 atoms, 48 k-points, 86 empty bands): 8.8 min on 4 vCPUs (AMD EPYC).", "r²SCAN single point with independent-particle optics (32 atoms, 48 k-points, 1 k-point for the optics, 58 empty bands): 13 s on 16 vCPUs (AMD EPYC).", "Together these used 46 vCPU-minutes."]}}